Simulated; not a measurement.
{"formula": "TiMo2", "space_group": "Fmmm", "property": "electric field gradients and quadrupole couplings", "method": {"name": "r²SCAN", "program": "dft", "known_error": "In our tests on 74 crystals, 83 quadrupole couplings of various elements lay typically 10% from the measured ones, and within 25% four times in five, though small ones can be far off."}, "notes": ["The gradients are for atoms at rest. Vzz is the tensor's principal value of largest size. A coupling is the size of eQVzz/h, for the isotope's tabulated quadrupole moment Q (Stone, IAEA, INDC(NDS)-0833, 2021)."], "caution": "Some of these results are doubtful; see the notes after them.", "values": {"sites": {"Ti": {"Vzz_1e21_V_per_m2": 2.16, "asymmetry": 0.44, "Vzz_axis": "along b", "isotope": "49Ti", "quadrupole_coupling_size_MHz": 12.9, "highest_NQR_line_MHz": 2.71}, "Mo": {"Vzz_1e21_V_per_m2": -1.9, "asymmetry": 0.01, "isotope": "95Mo", "quadrupole_coupling_size_MHz": 1.01, "highest_NQR_line_MHz": 0.304}}}, "structure": {"cell": {"a": 3.147, "b": 4.558, "c": 13.197}, "sites": [["Ti", "4a", 0, 0, 0], ["Mo", "8i", 0, 0, 0.3314]], "relaxed_in": "r²SCAN", "starting_structure": "a calculated one from the Alexandria database"}, "ground_state": {"method": "r²SCAN", "program": "dft", "energy_above_hull_meV_per_atom": 89, "magnetic_order": "none"}, "notes_on_the_results": {"notes": ["At Mo, a coarser mesh of k-points may change the gradient by up to a quarter, or by 0.04 × 10²¹ V/m² where it is small.", "The remaining notes are on the crystal's structure and ground state.", "The crystal lies 89 meV per atom above another structure of this formula, one from OQMD in space group I4/mmm."]}, "run_times": {"this_property": ["r²SCAN single point with electric field gradients, 2 runs (3 atoms): 15 s (9,000 k-points) and 25 s (21,384 k-points) on 16 vCPUs (Intel Xeon)."]}}